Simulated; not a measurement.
{"step": "Ta(NH)F* → TaNF* + H*", "face": "ε-TaN(10-11)", "about": "Part of a network of reactions for the thermal atomic layer deposition of TaN on itself. The slab was cut from the crystal at rev-vdW-DF2's lattice (a = 5.210, c = 2.913 Å), and is 9.2 Å thick, with its lowest 58% of atoms held and N outermost. In rev-vdW-DF2 it had the lowest surface energy of 12 endings with the film's own formula, of 4 low-index faces that aren't polar, each in its smallest cell. In rev-vdW-DF2's tests of this slab with Cl, CO and an adatom, a finer k-mesh than the energies' moved an energy of adsorption by up to 0.02 eV (0.7%), a wider cell (where the site was the same) by 0.006 eV (0.3%), and more held layers by 0.03 eV (1.1%), where the percentages are of those energies' mean size. Vibrations are taken on a rigid slab, so by the reduced mass the stretch of a bond to one of its N, other than H's, can be a quarter or more too low. The film is taken to be this form of the crystal, though it may grow in another, or be amorphous.", "method": "Plane-wave PAW DFT in our DFT code. rev-vdW-DF2 made the structures and vibrations, from starts that learned potentials proposed, and r²SCAN+rVV10, optB88-vdW and RPBE are single points on those structures. optB88-vdW is close kin to rev-vdW-DF2, so their agreement shows little, and RPBE has no dispersion, so it binds large fragments too weakly. A star marks what is adsorbed. Each fragment is alone in its cell on a clean face, where a film that grows is crowded and rough. Energies are electronic, with no zero-point energy unless they say so. The slab is Ta48N48, with its lowest 56 atoms held, in a cell of 1.12 nm² by 25 Å, with a dipole correction. Its k-mesh is 2×2 shifted for structures and 3×3 shifted for energies, which are extrapolated from a Gaussian smearing of 0.2 eV. Each energy had a search for lower electronic states. rev-vdW-DF2's also tested for a magnet, and the other methods have spin only where it found one. Wavenumbers are with the slab held still, so by the reduced mass the stretch of a bond to one of its atoms is too low, by up to about half where that atom is much the lighter. Reactants and products are each at their lowest found, and apart, from runs that aren't among those timed here. Atoms count as bonded within 1.22 times the sum of their covalent radii plus 0.1 Å, and hollows of different stacking aren't told apart.", "search": "The learned potential PET-MAD began 18 scans and 40 guesses with the bonds half made, and refined the lowest, which it also tried at 24 other places. Another learned potential climbed from 32 copies of the lowest tops. DFT tried 2 of the lowest paths, and a lower one may exist. Moves between sites and conformers are taken to be faster than the step. One calculator jumped between all these structures, which is the likely cause of any warning on its trajectory's energy.", "known_errors": ["Against 15 barriers of small molecules on Ru, Rh, Ir and NiAl, derived from measurements (three are those of functionals that match molecular beams, one of them RPBE), the mean absolute error was 0.41 eV (46% of the mean size) in rev-vdW-DF2, 0.50 (55%) in r²SCAN+rVV10, 0.35 (39%) in optB88-vdW and 0.16 (18%) in RPBE. On average rev-vdW-DF2 put the 7 from the gas 0.56 eV (77%) too low, the 5 splittings on the surface 0.29 eV (31%) too low and the 3 recombinations 0.28 eV (22%) too high. In rev-vdW-DF2, 29 differences between them of over 0.2 eV (0.87 on average) were 58% off, and 86% had the right sign. So rev-vdW-DF2 missed our pass mark (0.2 eV and 25%, with differences under 50% off and 85% right in sign). RPBE met it. Trends between faces are barely tested. No measured case had a halogen, a precursor or a large ligand, or was on Mo or a silicide.", "In all 26 whole reactions that were checked against tabulated enthalpies (of metal halides, carbonyls and RuO₄), all four methods put the way from the gaseous precursor to the film too far uphill, by a mean 1.6 to 1.9 eV a molecule (47% to 57% of the mean size). Their spread doesn't show this error, and how it's shared among the steps is unknown.", "A random 162 steps were searched again on PET-MAD alone, about three times as hard and from another seed. In rev-vdW-DF2 its top was over 0.1 eV lower (about 14% of a typical barrier) in 24, and that much higher in 11. Only 10 of the lower ones were converged saddles that lead to the products, and those were at most 0.5 eV lower.", "As a test of the program alone, VASP made r²SCAN+rVV10 single points on the same structures for 1099 steps of smaller fragments without spin. Its barriers differed from our DFT code's by a mean 0.004 eV (0.6% of their mean size), and by at most 0.03."], "outcome": "The top is a saddle that was converged on DFT's forces, with a negative curvature along its mode. DFT relaxations from its two sides gave the structures before and after it. Those could stop at 0.05 eV/Å, so either may be a shelf and no true minimum.", "top_above_the_reactants_eV": {"rev-vdW-DF2": 0.7, "r²SCAN+rVV10": 0.77, "optB88-vdW": 0.8, "RPBE": 0.88, "range": "0.18 eV, 23% of their mean size (0.10 eV without RPBE)"}, "reaction_energy_eV": {"rev-vdW-DF2": -0.78, "r²SCAN+rVV10": -0.78, "optB88-vdW": -0.74, "RPBE": -0.59, "range": "0.19 eV, 26% of their mean size (0.04 eV without RPBE)", "signs": "agree"}, "rates": {"about": "By transition-state theory, at kT/h over the highest in free energy of the top and the two sides, with no tunnelling, diffusion or count of equivalent paths. Where two fragments meet, a constant is per site, and is to be multiplied by both coverages. The adsorbate's atoms vibrate harmonically on a rigid slab, with imaginary modes and those under 50 cm⁻¹ raised to that, which understates the entropy of what is loosely bound.", "°C": [200, 300, 400], "forward": {"rev-vdW-DF2_zero_point_change_to_the_top_eV": -0.14, "rev-vdW-DF2_prefactor_over_the_top_at_300_°C_per_s": "4.3e+12", "log10_rate_constant_per_s": {"rev-vdW-DF2": [6.7, 7.8, 8.5], "r²SCAN+rVV10": [5.9, 7.1, 8.0], "optB88-vdW": [5.6, 6.9, 7.8], "RPBE": [4.8, 6.2, 7.2], "range": [1.9, 1.6, 1.3], "range_without_RPBE": [1.1, 0.9, 0.7]}}, "backward": {"rev-vdW-DF2_zero_point_change_to_the_top_eV": -0.06, "rev-vdW-DF2_prefactor_over_the_top_at_300_°C_per_s": "9.7e+12", "log10_rate_constant_per_s": {"rev-vdW-DF2": [-2.2, 0.5, 2.4], "r²SCAN+rVV10": [-2.9, -0.1, 1.9], "optB88-vdW": [-2.8, 0.0, 2.0], "RPBE": [-2.1, 0.5, 2.4], "range": [0.8, 0.6, 0.5], "range_without_RPBE": [0.7, 0.6, 0.5]}}}, "in_rev-vdW-DF2": {"apart": {"Ta(NH)F*": "Ta to 1 N and 4 Ta; N to 2 Ta", "TaNF*": "Ta to 2 N and 4 Ta; N to 2 Ta", "H*": "H to 2 Ta"}, "along_the_path": {"before": {"eV_against_the_top_on_the_structures_mesh": -0.57, "parting_N3–H4_Å": 1.02, "bonded": "Ta to 2 N and 4 Ta; N to 2 Ta"}, "top": {"eV_against_the_top_on_the_structures_mesh": 0.0, "parting_N3–H4_Å": 1.31, "bonded": "Ta to 2 N and 4 Ta; N to 2 Ta; H to 1 Ta"}, "after": {"eV_against_the_top_on_the_structures_mesh": -1.06, "parting_N3–H4_Å": 2.37, "bonded": "Ta to 2 N and 4 Ta; N to 2 Ta; H to 2 Ta"}}, "at_the_top": {"bonds_to_the_slab_Å": {"Ta1–N(s)": [1.98, 2.09], "Ta1–Ta(s)": [2.89, 2.99, 3.03, 3.53], "N3–Ta(s)": [2.22, 2.31], "H4–Ta(s)": [1.98]}, "own_bonds_Å": {"Ta1–F2": 1.9, "Ta1–N3": 1.92, "N3–H4": 1.31}, "bader_charge_e": 0.11, "bader_charges_e": {"Ta1": 2.13, "F2": -0.68, "N3": -1.33, "H4": -0.01}, "work_function_eV": {"clean": 4.28, "with_it": 4.57}, "d_band_centre_of_the_bonded_atoms_when_clean_eV": 0.95, "largest_move_of_a_slab_atom_Å": 0.2, "wavenumbers_cm-1": "1264i 79 82 139 175 185 337 421 632 669 921 1431", "structure_Å": "Ta1 0.00 0.00 1.06; F2 -0.31 0.59 2.84; N3 1.41 -1.29 0.84; H4 2.67 -1.45 0.55; Ta(s) -1.67 0.33 -1.27; Ta(s) 0.28 2.93 -0.88; Ta(s) 0.36 -2.38 -0.78; N(s) 0.40 0.89 -0.78; Ta(s) 2.54 0.22 -0.50; N(s) -1.25 -1.25 0.17"}}, "run_times": ["a search for a fragment's poses with the learned potential PET-MAD (100 atoms): 440 s on 16 vCPUs (Intel Xeon).", "a search for a step's saddles with the learned potential PET-MAD (100 atoms): 614 s on 16 vCPUs (AMD EPYC).", "rev-vdW-DF2 search for a saddle and its ends in our DFT code, with the learned potential PET-MAD choosing the steps (100 atoms): 1,265 s on 16 vCPUs (AMD EPYC).", "rev-vdW-DF2 relaxation of a slab in our DFT code (96 atoms): 72 s on 16 vCPUs (AMD EPYC).", "rev-vdW-DF2 single point on a slab in our DFT code, with a search for lower electronic states, 3 runs (96 to 100 atoms): 51 to 1,028 s each on 16 vCPUs (AMD EPYC, Intel Xeon).", "r²SCAN+rVV10 single point on a slab in our DFT code, with a search for lower electronic states, 2 runs (96 to 100 atoms): 208 to 514 s each on 16 vCPUs (AMD EPYC, Intel Xeon).", "optB88-vdW single point on a slab in our DFT code, with a search for lower electronic states, 2 runs (96 to 100 atoms): 78 to 200 s each on 16 vCPUs (AMD EPYC, Intel Xeon).", "RPBE single point on a slab in our DFT code, with a search for lower electronic states, 2 runs (96 to 100 atoms): 101 to 153 s each on 16 vCPUs (Intel Xeon).", "searches for saddles and their ends with a learned potential, and not DFT (100 atoms): 25 s on one shared H100.", "rev-vdW-DF2 force constants of an adsorbate by finite differences in our DFT code (100 atoms): 1,722 s on 16 vCPUs (Intel Xeon)."]}